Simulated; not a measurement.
{"formula": "Ba2AgAl2", "space_group": "C2/c", "property": "plasma frequency and Fermi velocity", "method": {"name": "r²SCAN", "program": "The DFT code and BoltzTraP2 26.3.1", "known_error": "In our tests on 28 metals, its plasma frequencies missed the measured ones by 13% in the median and were mostly too high, most of all in the magnets Fe and FeSn, at 1.7 and 2.6 times the measured."}, "notes": ["BoltzTraP2 interpolated the bands from 3793 irreducible k-points. The sums over the Fermi surface are at 300 K, without spin–orbit coupling. The plasma frequency is Drude's, unscreened. All electrons are taken to have one mean free path λ, which isn't calculated. Correlations that make electrons heavier are left out."], "values": {"plasma_frequency_eV": 2.08, "rms_fermi_velocity_1e5_m_per_s": 3.13, "resistivity_times_mean_free_path_1e-16_ohm_m2": 38.0, "lowest_plasma_frequency_eV": 1.63, "highest_plasma_frequency_eV": 2.6, "resistivity_times_mean_free_path_along_best_axis_1e-16_ohm_m2": 25.6, "resistivity_times_mean_free_path_along_worst_axis_1e-16_ohm_m2": 57.7}, "structure": {"cell": {"a": 11.526, "b": 7.704, "c": 7.697, "beta": 112.97}, "sites": [["Ba", "8f", 0.1917, 0.0156, 0.4801], ["Ag", "4e", 0, 0.6605, 0.25], ["Al", "8f", 0.0435, 0.3523, 0.11]], "relaxed_in": "r²SCAN", "starting_structure": "a calculated one from the Alexandria database"}, "ground_state": {"method": "r²SCAN", "program": "dft", "energy_above_hull_meV_per_atom": 67, "magnetic_order": "none"}, "notes_on_the_results": {"notes": ["The plasma frequency is 2.60 eV at 13° from the normal to the ab plane, 1.88 at 13° from a and 1.63 along b, with a root mean square of 2.08. On their own k-mesh, these sums have 0.53 states per eV and atom at the Fermi level.", "The resistivity times λ is 25.6 × 10⁻¹⁶ Ω m² at 16° from the normal to the ab plane, 44.3 at 16° from a and 57.7 along b, with a harmonic mean of 38.0."]}, "run_times": {"this_property": ["r²SCAN single point with band energies, 10 runs (10 atoms, 144 k-points): from 12 s (bands at 72 k-points) to 48 s (bands at 1,896 k-points) on 16 vCPUs, summing to 4.1 min.", "BoltzTraP2, band interpolation and Boltzmann transport, 4 runs (10 atoms, 6 bands): from 2 s (72 irreducible k-points) to 8 s (1,363 irreducible k-points) on 4 vCPUs (AMD EPYC), summing to 16 s.", "BoltzTraP2, band interpolation and Boltzmann transport (10 atoms, 6 bands, 3,793 irreducible k-points): 35 s on 32 vCPUs (Intel Xeon).", "Together these used 86 vCPU-minutes."]}}